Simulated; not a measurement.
{"material": "amorphous Ta₆₃La₃₇ oxide", "family": "optical oxide films and glasses", "design": {"base": "Ta", "second": "La", "second_percent": 37, "third": null, "third_percent": 0, "fourth": null, "fourth_percent": 0}, "nominal_atomic_percent": {"La": 11.82, "O": 68.05, "Ta": 20.13}, "method": "One cell of this glass, which learned potentials quenched from the melt and DFT then relaxed. One cell's values scatter about the glass's. Springs kept the hot anions from pairing. So fast a quench leaves more disorder than a real glass has, and the composition may really crystallise or unmix. VASP then calculated the cells in r²SCAN+rVV10 at one k-point, without spin. A cell counts as relaxed if no force is over 0.15 eV/Å. A learned potential proposes how the ions follow a strain or a field, and directions in which it slides are pinned. That can leave one cell's modulus a fifth too high. The moduli are Voigt's averages, an upper bound. Neighbours are counted within 1.32 times the cation's usual distance to its three nearest anions, and their means are over the cations. The mean bond length averages each kind of bond's median. The formation energy is from the elements' crystals and molecules, whose runs had their own cutoff and k-meshes, with no correction. The electrons' responses are plain r²SCAN's. The spectrum is of independent electrons on a finer mesh, with the empty bands raised by HSE06's shift. Tauc's line is fitted where α is 30,000 to 200,000 per cm, and no gap is given where it ends well below the cells' lowest transitions. The index is at 633 nm, from ε∞ in a finite field, with that spectrum's dispersion.", "check_against_measurements": {"summary": "Against measurements on dense films and bulk glasses of oxides and oxynitrides, this method's mean error, and its root-mean-square error in a change, were: density 1% low and 5% (45 cases); Young's modulus 18% low and 21% (29 cases); index 1% high and 3% (34 cases); dielectric constant κ 3% low and 37% (76 cases); Tauc gap 13% low and 23% (31 cases, and 1 with no value). Over amorphous materials of all sorts, they were 1% high and 2% for 50 bond lengths, and 1% high and 13% for 53 coordination numbers. No formation energy or thermal conductivity was compared.", "properties": {"density": {"bar": "met", "least_change_taken_as_resolved": "12%"}, "Young's modulus": {"bar": "missed, with an error in a change of 21% (23% among films), against a bar of 11% and 64% for predicting no change", "least_change_taken_as_resolved": "26%"}, "refractive index": {"bar": "missed, with an error in a change of 4.1% among films, against a bar of 3.5% and 19% for predicting no change", "least_change_taken_as_resolved": "7%"}, "dielectric constant κ": {"bar": "missed, with an error in a change of 37% (45% among films), against a bar of 15% and 90% for predicting no change", "least_change_taken_as_resolved": "57%"}, "Tauc gap": {"bar": "missed, with an error in a change of 23%, against a bar of 9% and 39% for predicting no change", "least_change_taken_as_resolved": "26%"}, "mean bond length": {"bar": "missed, with an error in a change of 2.7% among films, against a bar of 2% and 22% for predicting no change", "least_change_taken_as_resolved": "4%"}, "mean coordination number": {"bar": "missed, with an error in a change of 13% (15% among films), against a bar of 10% and 69% for predicting no change", "least_change_taken_as_resolved": "17%"}}}, "known_limit": "In the comparison with measurements, five of nine films with much La or Zr had a calculated κ of 1.6 to 1.8 times the measured one, though two of LaLuO₃ had a third too little. So a rise in κ that comes from adding either may not be real.", "atoms_in_the_cell": {"La": 11, "O": 69, "Ta": 21}, "density_g_per_cm3": 7.357, "youngs_modulus_gpa": 84.606, "mean_coordination": 6.438, "mean_bond_length_angstrom": 2.188, "formation_energy_ev_per_atom": -3.329, "bulk_modulus_gpa": 71.956, "shear_modulus_gpa": 32.44, "failures": [], "structure_from_the_learned_potential": {"cubic_cell_side_angstrom": 11.414, "positions_angstrom": {"La": [[9.275, 11.107, 0.857], [2.384, 6.331, 4.096], [8.355, 6.095, 10.163], [2.155, 2.444, 5.283], [2.615, 2.918, 1.497], [10.484, 11.228, 7.77], [2.549, 6.562, 10.575], [11.406, 9.226, 3.253], [6.541, 9.542, 8.235], [4.089, 9.655, 4.978], [8.116, 9.54, 4.786]], "O": [[5.144, 2.827, 5.471], [4.871, 6.095, 6.345], [10.053, 4.172, 6.767], [0.729, 2.543, 10.165], [4.516, 7.488, 4.062], [3.365, 1.359, 0.001], [10.252, 4.719, 11.08], [9.515, 2.486, 3.727], [3.227, 0.434, 5.99], [8.777, 9.308, 7.314], [5.908, 11.271, 4.654], [0.002, 1.311, 5.753], [3.263, 7.269, 8.355], [1.298, 4.763, 5.498], [10.571, 2.206, 0.877], [10.282, 10.391, 5.11], [8.65, 1.846, 10.851], [9.425, 7.028, 0.887], [0.203, 6.587, 7.23], [0.495, 7.021, 0.07], [3.723, 4.595, 8.577], [3.328, 3.984, 3.742], [6.065, 7.454, 8.867], [8.848, 6.33, 7.75], [4.341, 1.665, 2.869], [0.773, 4.467, 1.622], [2.494, 8.807, 3.08], [9.811, 4.82, 2.469], [7.544, 2.635, 7.09], [4.83, 10.971, 9.476], [3.562, 6.456, 1.722], [4.869, 10.138, 2.566], [3.338, 8.74, 0.228], [0.118, 9.095, 7.428], [9.985, 1.927, 8.722], [7.311, 7.514, 3.612], [5.979, 0.563, 0.701], [8.685, 3.917, 9.207], [7.251, 5.919, 0.944], [1.419, 8.56, 9.605], [1.083, 4.935, 8.989], [1.465, 3.043, 7.451], [7.692, 11.253, 2.653], [2.762, 4.135, 10.955], [4.022, 9.615, 7.402], [8.354, 0.682, 5.475], [2.214, 8.314, 5.892], [5.025, 3.858, 1.541], [5.665, 0.5, 7.099], [6.27, 8.429, 5.883], [9.821, 7.765, 5.36], [5.768, 7.726, 1.553], [7.398, 5.36, 5.637], [0.889, 2.483, 3.289], [9.921, 7.811, 9.556], [7.967, 0.14, 8.692], [10.548, 10.495, 10.001], [1.948, 10.764, 8.148], [6.134, 2.255, 9.764], [6.671, 2.096, 3.664], [3.476, 1.778, 8.806], [7.776, 9.124, 0.311], [4.972, 5.86, 10.741], [5.797, 5.231, 3.513], [0.349, 6.881, 2.895], [11.087, 9.466, 0.901], [10.697, 0.139, 2.846], [9.083, 9.014, 2.65], [6.573, 4.972, 8.236]], "Ta": [[3.628, 0.148, 7.793], [10.133, 0.817, 4.532], [5.918, 0.382, 2.677], [2.151, 8.754, 7.719], [0.394, 4.728, 7.141], [4.954, 6.023, 8.201], [5.37, 5.722, 1.099], [10.733, 3.171, 2.476], [8.153, 4.618, 7.153], [11.006, 5.988, 1.421], [10.05, 7.829, 7.153], [3.963, 8.478, 1.868], [5.162, 3.427, 3.568], [4.955, 1.03, 10.616], [6.114, 6.742, 4.868], [10.306, 2.947, 10.427], [2.305, 3.402, 9.282], [7.88, 7.881, 1.656], [6.529, 1.453, 5.719], [7.922, 1.937, 9.048], [11.191, 8.796, 10.526]]}}, "structure_relaxed_by_dft": {"cubic_cell_side_angstrom": 11.323, "positions_angstrom": {"La": [[9.249, 11.013, 0.853], [2.363, 6.258, 4.003], [8.167, 6.067, 10.028], [2.195, 2.46, 5.292], [2.489, 2.805, 1.516], [10.4, 11.161, 7.727], [2.578, 6.496, 10.482], [0.022, 9.161, 3.305], [6.512, 9.471, 8.24], [4.035, 9.575, 4.914], [8.04, 9.52, 4.721]], "O": [[5.09, 2.8, 5.413], [4.816, 6.0, 6.247], [10.009, 4.141, 6.677], [0.746, 2.482, 10.2], [4.48, 7.441, 3.959], [3.271, 1.257, 0.054], [10.154, 4.717, 11.036], [9.36, 2.514, 3.79], [3.196, 0.416, 5.934], [8.685, 9.248, 7.247], [5.868, 11.166, 4.607], [0.058, 1.311, 5.799], [3.245, 7.179, 8.253], [1.375, 4.779, 5.53], [10.462, 2.199, 0.933], [10.215, 10.357, 5.118], [8.553, 1.887, 10.807], [9.372, 7.064, 0.771], [0.235, 6.574, 7.276], [0.539, 6.933, 0.067], [3.688, 4.525, 8.532], [3.277, 3.95, 3.666], [6.071, 7.349, 8.785], [8.745, 6.288, 7.612], [4.274, 1.621, 2.86], [0.731, 4.44, 1.699], [2.472, 8.773, 3.005], [9.639, 4.853, 2.466], [7.494, 2.6, 7.025], [4.786, 10.85, 9.435], [3.547, 6.396, 1.623], [4.854, 10.05, 2.503], [3.373, 8.698, 0.127], [0.104, 9.055, 7.338], [9.919, 1.929, 8.693], [7.261, 7.475, 3.548], [5.954, 0.592, 0.672], [8.634, 3.908, 9.117], [7.249, 5.86, 0.959], [1.377, 8.463, 9.512], [1.071, 4.878, 9.008], [1.465, 3.009, 7.451], [7.664, 11.175, 2.64], [2.777, 4.085, 10.944], [3.983, 9.501, 7.339], [8.306, 0.69, 5.436], [2.153, 8.245, 5.788], [5.017, 3.743, 1.479], [5.62, 0.457, 7.059], [6.212, 8.354, 5.823], [9.785, 7.731, 5.273], [5.743, 7.658, 1.478], [7.335, 5.263, 5.488], [0.776, 2.469, 3.387], [9.795, 7.733, 9.447], [7.904, 0.156, 8.674], [10.453, 10.382, 9.958], [1.92, 10.658, 8.089], [6.059, 2.289, 9.698], [6.624, 2.08, 3.61], [3.482, 1.731, 8.802], [7.688, 9.107, 0.252], [5.035, 5.749, 10.609], [5.719, 5.216, 3.382], [0.316, 6.851, 2.877], [11.051, 9.374, 0.932], [10.672, 0.164, 2.841], [9.028, 8.973, 2.597], [6.526, 4.879, 8.106]], "Ta": [[3.616, 0.105, 7.738], [10.125, 0.867, 4.519], [5.883, 0.38, 2.618], [2.093, 8.655, 7.641], [0.421, 4.708, 7.142], [4.914, 5.934, 8.12], [5.364, 5.622, 1.091], [10.559, 3.201, 2.518], [8.11, 4.565, 7.02], [10.872, 5.958, 1.398], [9.958, 7.783, 7.082], [3.945, 8.42, 1.794], [5.125, 3.39, 3.491], [4.864, 1.04, 10.525], [6.065, 6.696, 4.802], [10.204, 2.941, 10.383], [2.284, 3.324, 9.286], [7.814, 7.85, 1.603], [6.479, 1.428, 5.666], [7.824, 1.965, 8.991], [11.077, 8.665, 10.48]]}}, "run_times": ["melt and quench on the learned potential PET-MAD-S 1.6 (with VASP's single points, to correct its pressure), 6 runs (100 to 101 atoms): 6,439 to 9,355 s each on 4 vCPUs (AMD EPYC).", "r²SCAN+rVV10 relaxation in VASP, 6 runs (100 to 101 atoms): 760 to 5,413 s each on 16 vCPUs (AMD EPYC, Intel Xeon).", "r²SCAN response to a field in VASP, 4 runs (100 atoms): 2,301 to 4,001 s each on 16 vCPUs (AMD EPYC).", "r²SCAN+rVV10 force constants in VASP, 4 runs (100 atoms): 1,024 to 2,137 s each on 16 vCPUs (AMD EPYC).", "r²SCAN+rVV10 elastic constants in VASP, 6 runs (100 to 101 atoms): 1,182 to 2,863 s each on 16 vCPUs (AMD EPYC, Intel Xeon).", "HSE06 levels in VASP, 4 runs (100 atoms): 343 to 599 s each on 16 vCPUs (AMD EPYC, Intel Xeon).", "r²SCAN optical spectrum in VASP, 4 runs (100 atoms): 836 to 1,903 s each on 16 vCPUs (AMD EPYC, Intel Xeon)."]}